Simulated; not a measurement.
{"formula": "CaGa2Se4", "space_group": "I422", "property": "point defect", "of": {"defect": "Ni on Ga's site"}, "method": {"name": "HSE06 supercell at one k-point, with the atoms held where r²SCAN+rVV10 left them after a search in PBEsol, and corrected for its size", "program": "VASP 6.6.1, with our DFT code for the band gap and the permittivities, and pydefect 0.10.1 for the correction", "known_error": "Twelve levels of V to Ni in five semiconductors, none an oxide or halide, lay 0.2 eV too near the valence band on average and up to 0.75."}, "notes": ["Charges from +3 to −3 were calculated, in a supercell of 56 atoms whose images lie 12.3 Å apart. There, at one mean-value k-point, away from Γ, VASP relaxed 37 defect structures with PBEsol, and then, with r²SCAN+rVV10, the best at each charge that the defect held. A relaxation stops, often at its first step in the second functional, once it is predicted to gain under 4 meV more in the first or 8 meV in the second, and that gain is counted. One that runs out of steps may have up to 50 meV left. The size correction (after Kumagai and Oba) uses a static permittivity of 11.6 to 18.2 by axis.", "VASP then ran HSE06 on five of the defect's structures and on the perfect cell, with the atoms held. Those are the states that were stable in r²SCAN or might become so, with any other spin that lay lowest in PBEsol but that neither of the two could hold, and the hybrid hasn't tested any other charge. The valence-band top is the perfect cell's highest level, moved by r²SCAN's step from its k-point to the true top, and the gap of 2.6 eV is HSE06's by our DFT code.", "Only the nearest neighbours are listed, so longer bonds may be left out.", "The remaining notes are on the crystal's structure and ground state.", "The gap in r²SCAN+rVV10 is typically 20 to 30% too narrow, by our tests."], "caution": "Some of these results are doubtful; see the notes after them.", "values": {"host_band_gap_eV": 2.63, "stable_charges": [0, -1, -2], "transition_levels": [{"charges": "0/-1", "above_valence_band_eV": 0.62, "below_conduction_band_eV": 2.0}, {"charges": "-1/-2", "above_valence_band_eV": 2.36, "below_conduction_band_eV": 0.26}]}, "structure": {"cell": {"a": 7.487, "c": 6.196}, "sites": [["Ca", "2a", 0, 0, 0], ["Ga", "4c", 0, 0.5, 0], ["Se", "8j", 0.1749, 0.6749, 0.25]], "relaxed_in": "r²SCAN+rVV10", "starting_structure": "a calculated one from the Alexandria database"}, "ground_state": {"method": "r²SCAN+rVV10", "program": "our DFT code", "energy_above_hull_meV_per_atom": 34, "magnetic_order": "none"}, "notes_on_the_results": {"notes": ["As the Fermi level rises through the gap, the defect's charge goes from 0 to −1, then −2. (0/−1) lies 0.62 eV above the valence-band top and 2.00 eV below the conduction-band bottom. (−1/−2) lies 2.36 eV above the valence-band top and 0.26 eV below the conduction-band bottom. No positive state was found to be stable in the gap (though the crossing (+1/0) lies only 0.08 eV inside the valence band).", "Counting from the valence-band top, the study from r²SCAN+rVV10's energies, in the same gap, has (+1/0) at 0.16 eV; (0/−1) at 0.94 eV; (−1/−2) at 2.32 eV.", "At a charge of −1, with two unpaired electrons and 85% of the atoms' spin on one Ni, it has 4 Se at 2.38 to 2.44 Å, where Ga had 4 Se at 2.41 Å. At a charge of −2, with one unpaired electron and 95% of the atoms' spin on one Ni, it has 4 Se at 2.43 Å, where Ga had 4 Se at 2.41 Å. At a charge of 0, with three unpaired electrons and 64% of the atoms' spin on one Ni, it has 4 Se at 2.36 Å, where Ga had 4 Se at 2.41 Å.", "Where Ni has a partly filled d or f shell, its levels are less sure, since its structures and spins come from semilocal functionals, and a hybrid too can misplace such a shell. That near the conduction-band bottom, and at so high a charge, (−1/−2) may not lie in the gap at all, given the error of the correction for the cell's size.", "In r²SCAN another spin lay about as low at a charge of +1 and 0. The hybrid may not have been run with that spin, so such a charge may be more stable than it seems here.", "HSE06 often makes so wide a gap too narrow, by a few tenths of an eV or, in the widest, by over 2 eV, so levels may lie further from one edge or both than is given, and one just inside the true gap may be missed.", "The remaining notes are on the crystal's structure and ground state.", "The crystal lies 34 meV per atom above another structure of this formula, a measured one (COD 1537523) in space group Fddd."]}, "run_times": {"this_property": ["Our DFT code, r²SCAN single point, 2 runs (7 atoms): 6 s (45 k-points) and 11 s (6×6×6 k-mesh) on 4 vCPUs (AMD EPYC).", "Our DFT code, r²SCAN single point with band energies, 4 runs (7 atoms): from 4 s (5×5×5 k-mesh, bands at 4 k-points) to 14 s (45 k-points, bands at 61 k-points) on 4 vCPUs (AMD EPYC), summing to 35 s.", "Our DFT code, HSE06 single point with band energies (7 atoms, 45 k-points, bands at 6 k-points): 69 s on 16 vCPUs (Intel Xeon).", "Our DFT code, r²SCAN DFPT Γ-point phonons, permittivity and Born charges with their ground state (7 atoms, 5×5×5 k-mesh, further k-points of its own for the field's response): 53 s on 16 vCPUs (Intel Xeon).", "pydefect, finite-size charge corrections, 44 runs: 2 to 5 s each on 4 vCPUs, summing to 1.9 min.", "Its runs, timed or not, include those on the perfect crystal, and the semilocal search for the defect's structures."]}}